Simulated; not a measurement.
{"material": "amorphous La₀.₉Sr₀.₁O₁.₄₅ on GaN", "family": "amorphous insulators on GaN and silicon carbide", "design": {"channel": "GaN", "host": "La", "guest": "Sr", "share": 0.1, "nitrogen": 0}, "what": "band alignment of amorphous La₀.₉Sr₀.₁O₁.₄₅ on GaN(0001)", "method": "The line-up is the mean of 5 stacks in r²SCAN, and the insulator's edges are the median of 5 vibrating cells in dielectric-dependent PBE0. All were quenched with the learned potential PET-MAD. The channel's edges are HSE06's, with spin–orbit coupling. The code is our DFT code, but for the channel's lattice and spin–orbit shift and the permittivity, which are VASP's. The interfaces are abrupt, with no interlayer. A stack has a gap if r²SCAN gives it over 0.3 eV at its one k-point. The others are averaged in, and the barriers are unsound if they are the majority. VASP is version 6.6.1, in our patched build r9 for the channel, and its unpatched build for the permittivity. Stacks and cells of the glass are tested by their structures, with limits of our own, and those that fail are left out of the means. A stack fails if no chain of bonds leads through its insulator, if it holds a molecule of N₂, or if it partly crystallised. A cell of the glass fails for either of the last two reasons, and also counts as partly crystallised if neighbouring cations' bond-order vectors q₆ overlap by over 0.5 on average. One with a bond between two anions is also run in r²SCAN on 2×2×2 k-points, and fails unless it has a gap of at least 0.5 eV there. Any that fail several tests are counted under only one. The method's own check against measurements was made without these tests. In 1 of the 5 cells of the glass that count, the relaxation stopped with a force of over 0.1 eV/Å left. The largest is 0.33 eV/Å. The optical permittivity is from r²SCAN in VASP.", "check_against_measurements": {"summary": "Barriers for holes were compared with 18 photoemission values from three groups, mostly of simple oxides on GaN. A change of insulator within one group's values was 0.63 eV off, against 1.03 eV for predicting no change, but among the metal oxides alone it was hardly better than predicting no change. Barriers for electrons failed the same check (1.6 eV off, no better than no change), and oxynitrides, the interface's own dipole and the other properties are unchecked.", "properties": {"barrier for holes": {"bar": "missed, with an error in a change of 0.63 eV, where 0.5 was allowed and predicting no change gives 1.03", "least_change_taken_as_resolved": "0.65 eV"}}, "failed": {"barrier for electrons": "an error in a change of 1.63 eV, against a bar of 0.50 and 1.60 for predicting no change"}}, "known_limit": "Against 12 measured cases on GaN and SiC, ten of this method's conduction edges were within about 0.8 eV, as often high as low. MgO's was about 3 eV too low, and that of an oxide of Al and Ti 1.5 eV too high. So a change in the barrier for electrons between insulators was no better than predicting none.", "caveats": ["By our own rule, a cell is partly crystallised if its cations' strongest Bragg peak is over half a perfect crystal's. Glassy ones have 0.15 to 0.4 of it, and some lie between.", "The hybrid's gaps of these glasses can miss those of real films by about 2 eV either way. Silica's is 9.9 eV against a measured 8.9 (Afanas'ev and Stesmans, 2000), and MgO's barriers on GaN are 2.3 eV for holes and 0.1 for electrons, against a measured 1.2 and 2.8 (Supardan and colleagues, 2019)."], "percent_of_stacks_with_a_gap": null, "channel_gap_ev": 3.154, "values": {"electron_barrier_ev": null, "hole_barrier_ev": null, "insulator_gap_ev": 4.86, "density_g_cm3": 5.687, "optical_permittivity": 3.955}, "standard_errors_of_sampling": {"electron_barrier_ev": null, "hole_barrier_ev": null, "insulator_gap_ev": 0.137, "density_g_cm3": 0.111, "optical_permittivity": 0.082}, "tests_of_the_structures": {"stacks": {"calculated": 10, "passed": 5, "partly_crystallised": 5}, "cells_of_the_glass": {"calculated": 6, "passed": 5, "partly_crystallised": 1}}, "definitions": "The barrier for holes is the channel's valence edge less the insulator's, and that for electrons is the insulator's conduction edge less the channel's. By our own rule, the glass's valence edge passes over one filled level for every 20 anions, which in oxides usually puts it 0.2 to 0.7 eV under the highest, and with nitrogen can put it further. Its conduction edge passes over up to as many empty levels that are spread over fewer than ten atoms.", "notes_on_the_results": {"why_null": "Values of percent_of_stacks_with_a_gap, electron_barrier_ev and hole_barrier_ev that aren't known to be sound are left out."}, "run_times": ["r²SCAN and HSE06 on the channel's crystal in our DFT code (4 atoms): 11 s on 16 vCPUs (Intel Xeon).", "melt, quench and vibrations of the glass with PET-MAD, 6 runs (93 atoms): 1,514 to 1,642 s each on 4 vCPUs (AMD EPYC).", "r²SCAN relaxation of the glass in our DFT code, 6 runs (93 atoms): 165 to 1,077 s each on 16 vCPUs (AMD EPYC, Intel Xeon).", "levels of the glass in our DFT code, once with HSE06 and twice with dielectric-dependent PBE0, 6 runs (93 atoms): 235 to 712 s each on 16 vCPUs (AMD EPYC, Intel Xeon).", "melt and quench of the insulator on the channel with PET-MAD, 10 runs (275 atoms): 973 to 1,968 s each on 16 vCPUs (AMD EPYC).", "r²SCAN relaxation of the stack in our DFT code, 10 runs (365 atoms): 552 to 1,121 s each on 16 vCPUs (AMD EPYC, Intel Xeon)."]}